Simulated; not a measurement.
{"formula": "Hf2NbB6", "space_group": "P6/mmm", "property": "orbital make-up of the electronic states", "method": {"name": "r²SCAN, with Löwdin's projections of the states", "program": "our DFT code", "known_error": "In our tests on 61 crystals, our DFT code and VASP agreed within 0.05 eV on a centre and 1 point on a share nine times in ten, but another choice of orbitals often changes a share by 10 to 60% of itself, and typically moves a centre by 0.1 eV, or by 0.3 for an early metal's d and 0.7 for a metal's p."}, "notes": ["Our DFT code projects the states on free atoms' orbitals, made orthogonal by Löwdin's method, and our own script averages over energy, so counts and shares are approximate.", "A shell's centre is the mean energy of the middle 80% of its filled states, over all its element's atoms, and its marks are the means around their 10% and 90% points. Its count includes its share of the bonds, so a formally empty shell has one too.", "Energies are from the Fermi level, and states are counted down to −17 eV. A shell may have gaps between its marks, so its centre is a mean and needn't be a level. Weight in a distant band can pull a mark far out, and the centre too.", "Densities of states are of both spins, and are converged to about 5%, except beside narrow peaks and in dips. Those at the Fermi level are averaged over about 0.1 eV, so beside a steep edge they take in its tail.", "The rest of the states lies in shells that aren't named, such as most elements' outer s, or in no orbital, as between the atoms. Most metals' empty p shells aren't projected on, so their neighbours' counts and shares take in part of that weight.", "These states are calculated without spin–orbit coupling, which would split Hf 5d."], "structure": {"cell": {"a": 5.408, "c": 3.429}, "sites": [["Hf", "2c", "1/3", "2/3", 0], ["Nb", "1a", 0, 0, 0], ["B", "6k", 0.3323, 0, 0.5]], "relaxed_in": "r²SCAN", "starting_structure": "a calculated one from the Alexandria database"}, "values": {"filled_shells": {"Hf 5d": {"electrons_per_atom": 3.0, "centre_eV": -4.7, "lower_mark_eV": -10.6, "upper_mark_eV": -1.4}, "Nb 4d": {"electrons_per_atom": 4.0, "centre_eV": -4.34, "lower_mark_eV": -9.5, "upper_mark_eV": -1.1}, "B 2p": {"electrons_per_atom": 2.5, "centre_eV": -5.8, "lower_mark_eV": -10.5, "upper_mark_eV": -3.1}}, "states_at_the_fermi_level_per_eV_per_atom": 0.2, "mean_states_per_eV_per_atom_in_ranges_from_the_fermi_level": {"−1.5 to 0 eV": 0.11, "−0.3 to 0 eV": 0.18, "0 to 0.3 eV": 0.24, "0 to 1.5 eV": 0.31}, "shares_at_the_fermi_level_percent": {"Nb 4d": 37, "Hf 5d": 36, "B 2p": 25, "the rest": 3}, "states_at_the_fermi_level_per_eV_per_atom_of_its_element": {"Hf 5d": 0.33, "Nb 4d": 0.67, "B 2p": 0.076}}, "ground_state": {"method": "r²SCAN", "program": "our DFT code", "energy_above_hull_meV_per_atom": 5, "magnetic_order": "none"}, "notes_on_the_results": {"notes": ["Within 1.5 eV of the Fermi level the density of states, per eV and atom and averaged over about 0.1 eV, is highest (0.41) at +1.05 eV. Within 1.5 eV of the Fermi level it is lowest (0.049) at −1.10 eV."]}, "run_times": {"this_property": ["Our DFT code, r²SCAN single point with density of states (9 atoms, 640 k-points, 3,724-point k-mesh for the density of states): 32 s on 4 vCPUs (AMD EPYC)."]}}